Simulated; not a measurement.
{"formula": "FrY5S8", "space_group": "C2/m", "property": "electric field gradients and quadrupole couplings", "method": {"name": "r²SCAN+rVV10", "program": "dft", "known_error": "In our tests on 74 crystals, 83 quadrupole couplings of various elements lay typically 10% from the measured ones, and within 25% four times in five, though small ones can be far off."}, "notes": ["The gradients are for atoms at rest. Vzz is the tensor's principal value of largest size. A coupling is the size of eQVzz/h, for the isotope's tabulated quadrupole moment Q (Stone, IAEA, INDC(NDS)-0833, 2021). A site's number counts its element's sites in the structure's order.", "We haven't compared a gradient at Fr with measurement, so the known error doesn't cover it.", "The values leave out spin–orbit coupling.", "The remaining notes are on the crystal's structure and ground state.", "Nearly all the compounds of Fr from which the hull is built are copies of like elements' compounds, so a missing competing phase is likelier than usual.", "The gap in r²SCAN+rVV10 is typically 20 to 30% too narrow, by our tests."], "caution": "Some of these results are doubtful; see the notes after them.", "structure": {"cell": {"a": 20.298, "b": 3.988, "c": 9.646, "beta": 103.56}, "sites": [["Fr", "2a", 0, 0, 0], ["Y", "2d", 0, 0.5, 0.5], ["Y", "4i", 0.1568, 0, 0.4491], ["Y", "4i", 0.2015, 0, 0.8408], ["S", "4i", 0.078, 0, 0.6459], ["S", "4i", 0.2725, 0, 0.3546], ["S", "4i", 0.3293, 0, 0.0032], ["S", "4i", 0.4169, 0, 0.6866]], "relaxed_in": "r²SCAN+rVV10", "starting_structure": "a guess, made by putting other elements into another crystal's structure, with its cell estimated from like compounds, by learned potentials and a fit to DFT's volumes"}, "values": {"sites": {"Fr": {"Vzz_1e21_V_per_m2": -18.0, "asymmetry": 0.99}, "Y1": {"Vzz_1e21_V_per_m2": 1.18, "asymmetry": 0.95}, "Y2": {"Vzz_1e21_V_per_m2": 3.35, "asymmetry": 0.42}, "Y3": {"Vzz_1e21_V_per_m2": 3.31, "asymmetry": 0.6}, "S1": {"Vzz_1e21_V_per_m2": -1.68, "asymmetry": 0.25, "Vzz_axis": "along b", "isotope": "33S", "quadrupole_coupling_size_MHz": 2.82, "highest_NQR_line_MHz": 1.43}, "S2": {"Vzz_1e21_V_per_m2": -2.89, "asymmetry": 0.92, "Vzz_axis": "at 23° to its shortest bond (to Y)", "isotope": "33S", "quadrupole_coupling_size_MHz": 4.84, "highest_NQR_line_MHz": 2.74}, "S3": {"Vzz_1e21_V_per_m2": 0.72, "asymmetry": 0.41, "Vzz_axis": "at 65° to its shortest bond (to Y)", "isotope": "33S", "quadrupole_coupling_size_MHz": 1.2, "highest_NQR_line_MHz": 0.617}, "S4": {"Vzz_1e21_V_per_m2": -0.59, "asymmetry": 0.82, "Vzz_axis": "along b", "isotope": "33S", "quadrupole_coupling_size_MHz": 0.983, "highest_NQR_line_MHz": 0.544}}}, "ground_state": {"method": "r²SCAN+rVV10", "program": "dft", "energy_above_hull_meV_per_atom": 4, "magnetic_order": "none"}, "notes_on_the_results": {"notes": ["By Löwdin's projections, S1's p orbital along the axis of Vzz holds 1.64 electrons, and the two across it 1.61 each on average; S2's p orbital along the axis of Vzz holds 1.65 electrons, and the two across it 1.61 each on average; S3's p orbital along the axis of Vzz holds 1.62 electrons, and the two across it 1.61 each on average. These counts move charge from anions to cations, so they compare only between sites with like neighbours, and to about 0.03 electron. In our tests an imbalance of under 0.2 electron followed the gradient poorly.", "Where the asymmetry is near 1, Vzz's sign and axis say little."]}, "run_times": {"this_property": ["r²SCAN+rVV10 single point with electric field gradients (14 atoms, 120 k-points): 11 s on 16 vCPUs (AMD EPYC).", "r²SCAN+rVV10 single point (14 atoms, 120 k-points): 11 s on 16 vCPUs (AMD EPYC).", "Together these used 5.9 vCPU-minutes."]}}